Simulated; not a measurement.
{"formula": "YRu2Al2B", "space_group": "P4/mmm", "property": "relaxed structure and formation energy", "method": {"name": "r²SCAN", "program": "dft", "known_error": "On alloys and other crystals with few anions or none in our tests, it missed measured formation enthalpies by 0.05 eV per atom and volumes by 1.5% on average. Its competing phases and elements may have used one too. Put on one zero, their energies agreed within 0.13 meV per atom in nine of ten, but about one magnetic run in fifty ended in another state."}, "notes": ["A learned potential took the relaxation's first steps, and DFT finished it. No distortion of lower symmetry was looked for, except any that an order of spins or orbitals brings, so the crystal may be unstable against one.", "The hull is built from a list of measured and predicted phases of these elements, in the same method. Most of those were relaxed by a learned potential and then loosely by DFT, which in a few left the potential's cell as it was.", "In our tests the cohesive energies of 22 transition metals missed by 0.4 eV per atom on average, and a compound carries its elements' errors in proportion.", "The states at the Fermi level are averaged over about 0.1 eV.", "The formation energy is relative to hcp Y (ferromagnetic in r²SCAN, unlike the real metal; the moments lower that metal by about 40 meV per Y atom), hcp Ru, fcc Al and α-rhombohedral B.", "Our list of phases has no other structure of this formula, so none was compared."], "structure": {"cell": {"a": 4.175, "c": 5.44}, "sites": [["Y", "1a", 0, 0, 0], ["Ru", "2e", 0, 0.5, 0.5], ["Al", "2h", 0.5, 0.5, 0.2403], ["B", "1b", 0, 0, 0.5]], "relaxed_in": "r²SCAN", "before_relaxation": {"source": "a calculated one, made by putting other elements into a structure from the Materials Project or the Crystallography Open Database and relaxing it with the learned potential PET-OMat", "space_group": "P4/mmm", "cell": {"a": 4.192, "c": 5.449}, "sites": [["Y", "1a", 0, 0, 0], ["Ru", "2e", 0, 0.5, 0.5], ["Al", "2h", 0.5, 0.5, 0.2381], ["B", "1b", 0, 0, 0.5]]}}, "values": {"formation_energy_eV_per_atom": -0.691, "energy_above_hull_meV_per_atom": 3, "cohesive_energy_eV_per_atom": 5.71, "band_gap_eV": 0.0, "states_at_fermi_level_per_eV_per_atom": 0.39, "unenhanced_sommerfeld_coefficient_mJ_per_K2_per_mol_of_atoms": 0.93, "density_g_per_cm3": 6.23, "volume_Å3_per_atom": 15.8, "magnetic_order": "none", "dimensions_of_bonding": 3, "is_polar": false, "nearest_neighbours_Å": {"Ru–B": 2.09, "Ru–Al": 2.52, "Y–B": 2.72}, "neighbours": {"Y": "2 B at 2.72 Å (180° apart), 8 Al at 3.23 Å and 8 Ru at 3.43 Å", "Ru": "2 B at 2.09 Å (180° apart), 4 Al at 2.52 Å, 4 Ru at 2.95 Å and 4 Y at 3.43 Å", "Al": "4 Ru at 2.52 Å, 2 Al at 2.61 and 2.83 Å and 4 Y at 3.23 Å", "B": "4 Ru at 2.09 Å and 2 Y at 2.72 Å [BRu₄Y₂ octahedron]"}, "lowest_mixture_of_other_formulas": [{"formula": "Ru2Al3", "space_group": "I4/mmm", "share_of_atoms": 0.37, "formation_energy_eV_per_atom": -0.766, "structure_is_from": "the Materials Project"}, {"formula": "Y6Ru5Al7", "space_group": "P6_3/mcm", "share_of_atoms": 0.286, "formation_energy_eV_per_atom": -0.647, "structure_is_by_analogy": true}, {"formula": "YRu2B2", "space_group": "Fddd", "share_of_atoms": 0.234, "formation_energy_eV_per_atom": -0.617, "structure_is_by_analogy": true}, {"formula": "Y2RuB6", "space_group": "Pbam", "share_of_atoms": 0.11, "formation_energy_eV_per_atom": -0.732, "structure_is_from": "the Materials Project"}], "energy_above_that_mixture_meV_per_atom": 3}, "notes_on_the_results": {"notes": ["The relaxed crystal is itself among the listed phases, one built by analogy with a form of LaRu₂Al₂B.", "No lower state came from starting with parallel or opposed spins."]}, "run_times": {"relaxation_and_ground_state": ["The learned potential PET-MAD, first guess at the structure, which DFT may not use (6 atoms): 10 s on 4 vCPUs (AMD EPYC).", "r²SCAN single point, 13 runs: from 6 s (6 atoms, 360 k-points, light settings) to 20 s (12 atoms, 180 k-points, spin-polarised, light settings) on 4 vCPUs (AMD EPYC), summing to 2.3 min.", "r²SCAN relaxation (6 atoms, 392 k-points, 6 steps): 11 s on 4 vCPUs (AMD EPYC).", "r²SCAN single point with band energies (6 atoms, 490 k-points, bands at 205 k-points): 9 s on 4 vCPUs (AMD EPYC).", "Together these used 11 vCPU-minutes."]}}